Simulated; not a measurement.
{"formula": "ScCo4Sn", "space_group": "F-43m", "property": "Mössbauer parameters", "of": {"nucleus": "119Sn"}, "method": {"name": "r²SCAN", "program": "dft", "known_error": "In our tests its isomer shifts missed 27 measured ones by 0.12 mm/s on average, and its splittings were typically a quarter off, and too large for tin(II)."}, "notes": ["The parameters are for atoms at rest. Velocities are for the γ ray of 23.87 keV.", "The hyperfine field rests on the calculated magnetic order, leaves out its orbital and dipolar parts, and isn't given as a value. At Sb in Pd₂MnSb it was 15% too large (Phys. Rev. C 13, OSTI 7362589).", "The isomer shift is against CaSnO₃ or SnO₂, from the density at the nucleus by a straight line that is fitted to the measured shifts of 27 sites. How well it ranks similar crystals hasn't been tested.", "The values leave out spin–orbit coupling.", "The remaining notes are on the crystal's structure and ground state.", "r²SCAN puts the magnetic metals Cr, Fe and Co too low in energy beside many of their compounds, so one that has been made can seem unstable, most of all where that element is among its competing phases.", "r²SCAN can give a metal moments that are too large, or that the real one lacks, and can choose the wrong order."], "structure": {"cell": {"a": 6.932}, "sites": [["Sc", "4a", 0, 0, 0], ["Co", "16e", 0.6261, 0.6261, 0.6261], ["Sn", "4c", 0.25, 0.25, 0.25]], "relaxed_in": "r²SCAN", "starting_structure": "a calculated one from the Alexandria database"}, "values": {"sites": {"Sn": {"isomer_shift_mm_per_s": 1.32, "quadrupole_splitting_mm_per_s": 0, "contact_hyperfine_field_T": null}}}, "ground_state": {"method": "r²SCAN", "program": "dft", "energy_above_hull_meV_per_atom": 56, "magnetic_order": "ferromagnetic"}, "notes_on_the_results": {"notes": ["At Sn the calculation gives a contact hyperfine field of +75.9 T, counted as positive along the crystal's net spin moment.", "By Löwdin's projections, Sn's valence shell holds 1.40 s and 3.44 p electrons. These counts move charge from anions to cations, so they compare only between sites with like neighbours, and to about 0.03 electron. In a few test crystals an s electron was worth about +3.6 mm/s of shift, and a p electron −0.4."]}, "run_times": {"this_property": ["r²SCAN single point with electric field gradients (6 atoms, 17×17×17 k-mesh, spin-polarised): 53 s on 16 vCPUs (Intel Xeon).", "r²SCAN single point with electric field gradients (6 atoms, 13×13×13 k-mesh, spin-polarised): 87 s on 4 vCPUs (Intel Xeon).", "r²SCAN single point (6 atoms, 1,024 k-points, spin-polarised): 66 s on 4 vCPUs (Intel Xeon).", "Together these used 24 vCPU-minutes."]}}